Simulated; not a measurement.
{"material": "amorphous La₀.₅Sc₀.₅O₁.₂₉N₀.₁₄ on GaN", "family": "amorphous insulators on GaN and silicon carbide", "design": {"channel": "GaN", "host": "Sc", "guest": "La", "share": 0.5, "nitrogen": 0.1}, "what": "one cell of amorphous La₀.₅Sc₀.₅O₁.₂₉N₀.₁₄", "formula": "La20Sc20N6O51", "method": "Quenched from the melt with the learned potential PET-MAD, which also gave the vibrations, and relaxed with its cell in r²SCAN (our DFT code). The gap with vibrations is from one snapshot, so its difference from the gap at rest is noisy. A gap is at Γ. It passes over one filled level for every 20 anions, and up to as many empty ones that are spread over fewer than ten atoms. The optical permittivity is from r²SCAN in VASP.", "check_against_measurements": {"summary": "Barriers for holes were compared with 18 photoemission values from three groups, mostly of simple oxides on GaN. A change of insulator within one group's values was 0.63 eV off, against 1.03 eV for predicting no change, but among the metal oxides alone it was hardly better than predicting no change. Barriers for electrons failed the same check (1.6 eV off, no better than no change), and oxynitrides, the interface's own dipole and the other properties are unchecked.", "properties": {"barrier for holes": {"bar": "missed, with an error in a change of 0.63 eV, where 0.5 was allowed and predicting no change gives 1.03", "least_change_taken_as_resolved": "0.65 eV"}}, "failed": {"barrier for electrons": "an error in a change of 1.63 eV, against a bar of 0.50 and 1.60 for predicting no change"}}, "known_limit": "Against 12 measured cases on GaN and SiC, ten of this method's conduction edges were within about 0.8 eV, as often high as low. MgO's was about 3 eV too low, and that of an oxide of Al and Ti 1.5 eV too high. So a change in the barrier for electrons between insulators was no better than predicting none.", "caveats": ["By our own rule, a cell is partly crystallised if its cations' strongest Bragg peak is over half a perfect crystal's. Glassy ones have 0.15 to 0.4 of it, and some lie between.", "The hybrid's gaps of these glasses can miss those of real films by about 2 eV either way. Silica's is 9.9 eV against a measured 8.9 (Afanas'ev and Stesmans, 2000), and MgO's barriers on GaN are 2.3 eV for holes and 0.1 for electrons, against a measured 1.2 and 2.8 (Supardan and colleagues, 2019)."], "quench_ps": 13.8, "partly_crystallised": false, "density_g_cm3": 5.14, "optical_permittivity_zz": 4.57, "gap_ev": {"r2scan": 3.194, "hse06": 4.055, "dielectric_dependent_pbe0": 4.547, "dielectric_dependent_pbe0_with_vibrations": 4.463}, "cations": {"La": {"anions_around": 6.4, "median_bond_angstrom": 2.476}, "Sc": {"anions_around": 5.55, "median_bond_angstrom": 2.097}}, "largest_force_left_ev_angstrom": 0.046, "structure_from_learned_potential": {"lattice_angstrom": [[11.38, 0.0, 0.0], [0.0, 11.38, 0.0], [0.0, 0.0, 11.38]], "sites_fractional": [["O", 0.034, 0.2756, 0.3122], ["O", 0.4407, 0.396, 0.5127], ["O", 0.031, 0.2151, 0.0654], ["O", 0.6386, 0.4925, 0.388], ["La", 0.3444, 0.7341, 0.1955], ["Sc", 0.6989, 0.8582, 0.2773], ["O", 0.9569, 0.2509, 0.571], ["La", 0.497, 0.129, 0.8373], ["La", 0.589, 0.8311, 0.0023], ["O", 0.9698, 0.7058, 0.9533], ["O", 0.6203, 0.0375, 0.0034], ["La", 0.9441, 0.8586, 0.7956], ["O", 0.3561, 0.5716, 0.0499], ["O", 0.8287, 0.4873, 0.0495], ["O", 0.5928, 0.3353, 0.8949], ["La", 0.5722, 0.4095, 0.6834], ["Sc", 0.764, 0.3625, 0.9327], ["O", 0.6347, 0.0264, 0.2824], ["La", 0.2786, 0.9212, 0.8654], ["Sc", 0.1364, 0.6413, 0.6396], ["O", 0.7654, 0.2223, 0.0671], ["O", 0.3701, 0.8226, 0.0197], ["Sc", 0.4935, 0.4056, 0.331], ["N", 0.3589, 0.5365, 0.3202], ["Sc", 0.1844, 0.9482, 0.3195], ["La", 0.709, 0.5733, 0.2004], ["Sc", 0.819, 0.165, 0.6558], ["O", 0.3962, 0.2464, 0.6983], ["La", 0.6387, 0.9147, 0.6604], ["O", 0.9635, 0.03, 0.6863], ["O", 0.1959, 0.0747, 0.2023], ["Sc", 0.5001, 0.4811, 0.985], ["Sc", 0.7723, 0.3823, 0.4327], ["La", 0.033, 0.646, 0.3449], ["La", 0.4334, 0.6874, 0.7414], ["Sc", 0.7975, 0.6343, 0.9341], ["Sc", 0.0183, 0.1618, 0.8986], ["N", 0.5917, 0.6097, 0.6357], ["La", 0.1456, 0.6059, 0.9389], ["O", 0.7189, 0.7669, 0.4286], ["O", 0.7604, 0.0402, 0.5328], ["Sc", 0.7683, 0.1015, 0.931], ["Sc", 0.2817, 0.4595, 0.1624], ["La", 0.5638, 0.1819, 0.1494], ["Sc", 0.6444, 0.1304, 0.4304], ["O", 0.2055, 0.3101, 0.4881], ["O", 0.7499, 0.7945, 0.8694], ["O", 0.212, 0.3758, 0.002], ["O", 0.5063, 0.231, 0.3602], ["O", 0.4738, 0.8202, 0.5797], ["O", 0.9168, 0.0066, 0.9532], ["N", 0.7743, 0.7582, 0.1358], ["O", 0.1264, 0.5528, 0.1673], ["O", 0.7594, 0.2384, 0.3325], ["O", 0.1805, 0.7488, 0.792], ["Sc", 0.952, 0.3915, 0.7301], ["La", 0.8954, 0.14, 0.2266], ["O", 0.6188, 0.607, 0.9853], ["O", 0.3086, 0.6142, 0.5948], ["Sc", 0.1958, 0.2032, 0.3333], ["O", 0.8845, 0.4561, 0.5691], ["N", 0.0952, 0.5111, 0.7611], ["O", 0.691, 0.083, 0.7701], ["O", 0.2919, 0.0972, 0.446], ["Sc", 0.2314, 0.1919, 0.0652], ["Sc", 0.3698, 0.9503, 0.5251], ["O", 0.4881, 0.9073, 0.8184], ["O", 0.8221, 0.8248, 0.6493], ["O", 0.4237, 0.4975, 0.8187], ["O", 0.8101, 0.5013, 0.8091], ["O", 0.2876, 0.2928, 0.2178], ["O", 0.4012, 0.1685, 0.0107], ["O", 0.0682, 0.0362, 0.4195], ["O", 0.2661, 0.9738, 0.6646], ["O", 0.5468, 0.7521, 0.2376], ["O", 0.3216, 0.8528, 0.3786], ["La", 0.9893, 0.4042, 0.1462], ["La", 0.7906, 0.6348, 0.5904], ["O", 0.8698, 0.942, 0.2766], ["O", 0.091, 0.2607, 0.7676], ["N", 0.8976, 0.4865, 0.3231], ["La", 0.9136, 0.9175, 0.4842], ["O", 0.1818, 0.0892, 0.9182], ["La", 0.512, 0.6778, 0.4447], ["La", 0.947, 0.8516, 0.1056], ["Sc", 0.2875, 0.4803, 0.4771], ["La", 0.2555, 0.3672, 0.7999], ["N", 0.8593, 0.2488, 0.8306], ["O", 0.116, 0.5293, 0.4806], ["O", 0.5376, 0.4077, 0.1532], ["O", 0.5097, 0.0677, 0.5492], ["La", 0.1294, 0.1245, 0.6092], ["O", 0.693, 0.2751, 0.5659], ["O", 0.1115, 0.8113, 0.2332], ["Sc", 0.0226, 0.3772, 0.4616], ["Sc", 0.4068, 0.2171, 0.5178], ["O", 0.0174, 0.737, 0.5404]]}, "structure_after_r2scan": {"lattice_angstrom": [[11.273, 0.273, -0.311], [0.273, 11.503, 0.154], [-0.311, 0.154, 11.421]], "sites_fractional": [["O", 0.067, 0.2723, 0.3101], ["O", 0.4562, 0.3922, 0.5279], ["O", 0.0547, 0.231, 0.025], ["O", 0.6555, 0.4938, 0.4018], ["La", 0.3285, 0.7494, 0.1876], ["Sc", 0.6836, 0.86, 0.2771], ["O", 0.9166, 0.232, 0.4818], ["La", 0.4917, 0.1144, 0.8512], ["La", 0.5824, 0.8224, 0.0074], ["O", 0.9683, 0.7083, 0.9628], ["O", 0.6326, 0.0332, 0.0125], ["La", 0.9431, 0.8521, 0.803], ["O", 0.367, 0.5906, 0.0459], ["O", 0.8467, 0.4833, 0.0581], ["O", 0.6078, 0.341, 0.922], ["La", 0.5846, 0.4018, 0.7062], ["Sc", 0.7814, 0.3567, 0.9507], ["O", 0.6011, 0.0238, 0.2937], ["La", 0.2683, 0.9166, 0.846], ["Sc", 0.1312, 0.6415, 0.6322], ["O", 0.7851, 0.2158, 0.08], ["O", 0.359, 0.8386, 0.0182], ["Sc", 0.5112, 0.3996, 0.3508], ["N", 0.3741, 0.5334, 0.3321], ["Sc", 0.1834, 0.9622, 0.3199], ["La", 0.7305, 0.5626, 0.2114], ["Sc", 0.8056, 0.1506, 0.6656], ["O", 0.4134, 0.2521, 0.7154], ["La", 0.6396, 0.9049, 0.675], ["O", 0.9614, 0.0358, 0.6879], ["O", 0.2191, 0.0844, 0.2022], ["Sc", 0.5057, 0.4842, 0.9882], ["Sc", 0.7709, 0.3505, 0.4581], ["La", 0.0446, 0.6468, 0.328], ["La", 0.4462, 0.6791, 0.7391], ["Sc", 0.8013, 0.6307, 0.9391], ["Sc", 0.024, 0.1564, 0.8723], ["N", 0.5979, 0.6022, 0.6402], ["La", 0.1557, 0.6105, 0.9386], ["O", 0.7148, 0.7678, 0.4268], ["O", 0.7432, 0.0315, 0.5376], ["Sc", 0.7775, 0.1026, 0.9407], ["Sc", 0.3178, 0.4713, 0.1631], ["La", 0.577, 0.1875, 0.149], ["Sc", 0.6133, 0.1194, 0.4342], ["O", 0.2303, 0.3071, 0.4977], ["O", 0.7421, 0.7955, 0.8756], ["O", 0.2121, 0.4147, 0.9788], ["O", 0.4521, 0.2316, 0.3645], ["O", 0.4764, 0.818, 0.5835], ["O", 0.931, 0.0062, 0.9465], ["N", 0.7734, 0.7508, 0.1507], ["O", 0.1516, 0.5655, 0.1674], ["O", 0.702, 0.2463, 0.3316], ["O", 0.1506, 0.7595, 0.7787], ["Sc", 0.951, 0.4042, 0.7426], ["La", 0.8965, 0.1536, 0.2855], ["O", 0.6235, 0.6065, 0.9862], ["O", 0.3076, 0.6165, 0.5968], ["Sc", 0.2447, 0.2186, 0.3225], ["O", 0.889, 0.4347, 0.577], ["N", 0.0932, 0.5174, 0.7549], ["O", 0.6933, 0.0751, 0.7783], ["O", 0.2697, 0.0843, 0.4409], ["Sc", 0.236, 0.1841, 0.0558], ["Sc", 0.3656, 0.9501, 0.5255], ["O", 0.4832, 0.9043, 0.8222], ["O", 0.8235, 0.8053, 0.653], ["O", 0.4258, 0.4931, 0.8211], ["O", 0.8137, 0.4989, 0.8199], ["O", 0.2572, 0.3134, 0.1805], ["O", 0.4099, 0.1842, 0.014], ["O", 0.0423, 0.0196, 0.4082], ["O", 0.2556, 0.9812, 0.6526], ["O", 0.5357, 0.7624, 0.2345], ["O", 0.3197, 0.8507, 0.3802], ["La", 0.0364, 0.3963, 0.1378], ["La", 0.7908, 0.6229, 0.575], ["O", 0.8447, 0.9541, 0.2744], ["O", 0.0768, 0.2649, 0.735], ["N", 0.9184, 0.4833, 0.3226], ["La", 0.8973, 0.9034, 0.4838], ["O", 0.2028, 0.0987, 0.896], ["La", 0.5059, 0.683, 0.439], ["La", 0.9294, 0.8617, 0.1109], ["Sc", 0.2986, 0.4821, 0.4848], ["La", 0.2507, 0.3645, 0.7948], ["N", 0.8529, 0.2446, 0.8278], ["O", 0.1227, 0.5257, 0.4754], ["O", 0.5126, 0.4074, 0.1627], ["O", 0.4963, 0.0662, 0.5582], ["La", 0.1115, 0.1241, 0.5777], ["O", 0.6817, 0.2651, 0.5759], ["O", 0.1123, 0.8285, 0.2251], ["Sc", 0.0217, 0.3851, 0.446], ["Sc", 0.3975, 0.2263, 0.5403], ["O", 0.0062, 0.7264, 0.5186]]}, "run_times": ["r²SCAN and HSE06 on the channel's crystal in our DFT code (4 atoms): 11 s on 16 vCPUs (Intel Xeon).", "melt, quench and vibrations of the glass with PET-MAD, 6 runs (97 atoms): 1,010 to 1,946 s each on 4 vCPUs (AMD EPYC, Intel Xeon).", "r²SCAN relaxation of the glass in our DFT code, 6 runs (97 atoms): 165 to 887 s each on 16 vCPUs (Intel Xeon).", "levels of the glass in our DFT code, once with HSE06 and twice with dielectric-dependent PBE0, 6 runs (97 atoms): 393 to 632 s each on 16 vCPUs (Intel Xeon).", "melt and quench of the insulator on the channel with PET-MAD, 10 runs (279 atoms): 744 to 1,573 s each on 16 vCPUs (AMD EPYC, Intel Xeon).", "r²SCAN relaxation of the stack in our DFT code, 10 runs (369 atoms): 526 to 1,465 s each on 16 vCPUs (AMD EPYC, Intel Xeon)."]}